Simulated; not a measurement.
{"material": "amorphous SiO₂/largely crystalline HfO₂ with an oxide layer of W, at 3.6×10¹⁴ cations/cm²", "family": "thinner and thicker dipole layers between amorphous silica and largely crystalline hafnia", "design": {"dopant": "W", "codopant": null, "share": 50, "cations": 4}, "added_cations_1e14_per_cm2": {"W": 3.63}, "method": "Learned potentials made this structure. NEP89 quenched the two films, and PET-MAD relaxed them, and then, with every mass set to 25 u, melted the middle of the stack at 5000 K, held it at 3200 K for 4.5 ps, cooled it to 1400 K in 9 ps and then to 100 K, and relaxed it. r²SCAN at 500 eV (PAW, Γ point, dipole correction) then relaxed it for up to 12 steps, towards 0.12 eV/Å. Atoms tagged 0 stayed where the potentials put them, and those tagged 2 moved as one body. The undoped stacks' and crystalline oxides' values were calculated beforehand in the DFT code, with the same PAW files. A threshold shift is the vacuum step of a blank, which is the same stack with a layer of HfO₂, less this stack's. The blank's layer has as many cations as this one. What HSE06 adds to the blank is taken from a blank with eight. No cell was tested for whether bonds still join the silica to the hafnia.", "check_against_measurements": "At this dose the method failed its check. With La, Al and Y, mean shifts from the blank were 0.165 V off, where predicting no shift gives 0.166, though the three came out in the measured order. From the stack with no layer, which wasn't the check's zero, they were 0.05 V off. The measured values were interpolated or scaled from other doses, and the other elements and quantities are unchecked at this one. No measured shift was compared for W.", "limits": "There is no silicon channel, gate metal or fixed charge, and the layer was put at the interface by hand. The potentials have no explicit long-range electrostatics. PET-MAD's energies favour large dipoles more than r²SCAN's do, so it probably exaggerates differences between layers. The slab's free faces can set its gap. The melt's height is fixed by an assumed volume for each oxide, which the added thickness mostly repeats.", "note": "This is one small glass. Its step scatters from glass to glass by 0.6 to 1.2 V, depending on the layer, so only the mean of many is a prediction. A state's shares are as the DFT code divides it among the atoms, and another division would give other shares.", "zero_of_the_shifts": "The blank only adds HfO₂ to HfO₂, which should shift nothing, yet its vacuum step lies 0.21 ± 0.05 V from that of the stack with no layer, for an unknown cause. So the zero of these shifts is unsure by about that much, and those from the blank were mostly more negative than the measured ones. This layer's mean shift is negative from the blank and positive from the stack with no layer, so the calculation doesn't show which way it moves a threshold.", "threshold_shift_of_all_cells_V": {"mean": -0.189, "standard_error": 0.075, "cells": 126, "mean_from_the_stack_with_no_layer": 0.023}, "r2SCAN": {"vacuum_step_hafnia_less_silica_eV": -0.991, "slab_gap_eV": 2.741, "highest_filled_state_shares": {"O": 0.95, "Si": 0.0, "Hf": 0.05, "W": 0.0}, "lowest_empty_state_shares": {"O": 0.39, "Si": 0.02, "Hf": 0.03, "W": 0.56}, "threshold_shift_V": 0.23, "largest_force_left_eV_per_angstrom": 0.108, "dopants": {"W": {"effective_coordination_number": 4.73, "oxygen_bond_angstrom": 1.856, "share_of_its_oxygens_on_Si": 0.26, "share_of_its_oxygens_on_Hf": 0.63}}, "Si_O_Si_bridges": 45, "oxygens_on_one_Si": 6, "O_O_bonds": 0}, "structure_from_the_learned_potentials": {"cell_angstrom": [10.5, 10.5, 29.0], "elements": "O Si O O O Si Si Si Si O O Si O O Si O O Si O O O Si O O O O O Si Si Si O O O O O Si O Si O Si O O O Si Si O O O Si Si O O Si O Si O O O O O O Si O O Si O O O O O O Si Hf O O Hf O Hf O Hf O O Hf O Hf O O O O O Hf Hf Hf O O Hf O O O Hf O Hf O Hf O O O O Hf Hf Hf Hf O Hf O O O Hf O O O O O Hf O Hf O O O O Hf O O O O Hf O O O O O Hf O O W O O W O O O W O O O O W O O O", "tags": "0001011010000111101011011110001101000101110000011001111010000110010101112222112111222211111122212211222211112211122221122121221111122111212222111111111111111111", "positions_angstrom": [[9.705, 2.914, 5.472], [5.353, 4.503, 6.883], [2.316, 9.972, 5.997], [6.067, 3.706, 10.835], [0.91, 6.389, 7.813], [9.277, 7.127, 12.279], [5.047, 0.194, 13.005], [0.956, 6.766, 6.213], [1.738, 7.016, 11.827], [6.154, 0.969, 8.078], [7.594, 1.298, 5.91], [10.492, 2.656, 8.622], [0.578, 3.699, 7.527], [7.618, 8.784, 10.226], [4.896, 2.626, 11.242], [1.583, 7.262, 10.225], [1.934, 10.066, 10.55], [9.18, 1.547, 6.249], [5.468, 9.998, 10.089], [6.654, 5.392, 6.504], [1.011, 3.726, 12.068], [2.162, 9.862, 12.148], [1.204, 1.643, 9.0], [9.579, 2.225, 16.247], [8.33, 6.356, 13.377], [5.42, 1.725, 12.491], [8.859, 6.692, 10.773], [7.882, 5.614, 7.509], [3.874, 9.891, 6.533], [2.011, 6.292, 8.998], [0.303, 6.646, 12.469], [9.218, 8.73, 12.57], [5.508, 2.968, 6.366], [2.69, 5.753, 12.109], [10.183, 0.298, 5.899], [0.75, 9.684, 6.462], [4.953, 0.424, 5.831], [7.672, 7.244, 9.796], [9.308, 1.839, 7.847], [2.327, 4.371, 11.349], [10.014, 0.225, 10.306], [3.544, 3.39, 11.647], [0.666, 5.363, 5.39], [6.073, 1.426, 6.513], [3.725, 6.947, 6.696], [9.153, 5.271, 6.664], [5.13, 4.514, 8.504], [2.097, 4.8, 9.763], [0.06, 3.059, 13.185], [10.303, 4.247, 6.206], [4.221, 5.457, 6.238], [9.665, 2.846, 10.046], [0.89, 0.104, 9.446], [7.694, 0.917, 10.89], [6.3, 4.734, 9.615], [3.804, 10.355, 8.097], [9.629, 1.936, 12.452], [2.442, 7.147, 5.76], [4.506, 8.368, 6.458], [0.769, 9.697, 8.095], [0.193, 8.203, 5.996], [6.849, 10.007, 10.929], [6.266, 9.768, 12.42], [7.91, 7.113, 8.159], [4.909, 0.551, 9.047], [2.405, 8.301, 12.489], [7.689, 4.542, 8.73], [4.445, 1.83, 9.899], [3.37, 6.848, 8.292], [3.529, 0.121, 12.441], [6.37, 6.291, 10.119], [9.22, 1.505, 10.909], [0.969, 6.554, 23.171], [0.96, 2.552, 21.603], [0.968, 5.077, 21.787], [4.467, 1.3, 23.184], [2.279, 1.138, 19.791], [1.925, 10.203, 18.338], [2.718, 5.403, 23.604], [0.954, 2.687, 19.394], [0.109, 0.076, 15.756], [8.359, 0.314, 18.832], [6.216, 3.963, 22.077], [6.219, 0.152, 23.61], [0.965, 1.297, 23.183], [7.965, 10.33, 21.789], [6.291, 4.854, 17.391], [2.752, 3.656, 19.896], [2.654, 8.847, 19.908], [0.91, 10.292, 13.113], [6.063, 2.97, 16.636], [4.197, 1.842, 19.62], [7.967, 6.553, 23.174], [4.463, 7.801, 21.596], [0.967, 10.332, 21.782], [7.9, 5.002, 18.715], [2.715, 2.594, 23.558], [7.962, 2.553, 21.598], [2.428, 0.634, 16.527], [4.541, 0.371, 16.279], [6.219, 7.843, 23.551], [7.966, 1.302, 23.182], [4.468, 10.328, 21.795], [2.717, 3.961, 22.082], [9.633, 3.516, 19.828], [4.926, 10.177, 14.517], [4.508, 3.074, 18.093], [1.044, 8.514, 17.913], [6.216, 9.215, 22.079], [9.716, 9.218, 22.068], [8.507, 0.261, 16.795], [3.219, 4.892, 18.226], [4.087, 5.663, 16.432], [4.467, 6.548, 23.179], [2.71, 7.846, 23.549], [9.709, 2.597, 23.56], [7.962, 7.803, 21.589], [0.63, 7.376, 19.444], [9.26, 6.569, 19.203], [9.718, 5.408, 23.601], [4.466, 5.077, 21.788], [7.79, 3.004, 17.879], [9.717, 7.848, 23.539], [4.521, 8.359, 19.289], [4.463, 2.549, 21.598], [2.715, 9.214, 22.074], [6.012, 1.259, 19.898], [4.082, 10.407, 18.373], [4.331, 6.388, 18.885], [6.267, 8.997, 19.94], [8.114, 8.497, 19.117], [9.718, 0.153, 23.599], [6.217, 5.402, 23.602], [9.852, 8.974, 20.005], [6.898, 6.864, 18.356], [7.748, 2.02, 19.622], [2.712, 0.151, 23.602], [1.554, 5.743, 18.717], [7.966, 5.08, 21.786], [0.969, 7.802, 21.585], [6.214, 2.594, 23.553], [9.715, 3.965, 22.082], [6.69, 4.048, 19.969], [6.534, 0.924, 16.721], [8.232, 5.146, 14.814], [9.562, 4.124, 13.962], [10.248, 8.062, 14.925], [0.804, 1.855, 16.21], [4.547, 2.186, 15.649], [4.993, 8.3, 17.173], [6.673, 6.515, 15.421], [5.617, 6.576, 16.867], [8.38, 10.25, 14.696], [8.352, 8.881, 17.203], [0.992, 2.457, 14.434], [6.998, 3.872, 14.938], [9.952, 9.547, 14.158], [1.542, 3.193, 17.356], [0.391, 1.108, 18.149], [8.871, 5.338, 16.418]]}, "structure_after_r2SCAN": {"cell_angstrom": [10.5, 10.5, 29.0], "elements": "O Si O O O Si Si Si Si O O Si O O Si O O Si O O O Si O O O O O Si Si Si O O O O O Si O Si O Si O O O Si Si O O O Si Si O O Si O Si O O O O O O Si O O Si O O O O O O Si Hf O O Hf O Hf O Hf O O Hf O Hf O O O O O Hf Hf Hf O O Hf O O O Hf O Hf O Hf O O O O Hf Hf Hf Hf O Hf O O O Hf O O O O O Hf O Hf O O O O Hf O O O O Hf O O O O O Hf O O W O O W O O O W O O O O W O O O", "tags": "0001011010000111101011011110001101000101110000011001111010000110010101112222112111222211111122212211222211112211122221122121221111122111212222111111111111111111", "positions_angstrom": [[9.705, 2.914, 5.472], [5.353, 4.503, 6.883], [2.316, 9.972, 5.997], [6.071, 3.736, 10.828], [0.91, 6.389, 7.813], [9.42, 7.287, 12.157], [5.149, 0.224, 12.927], [0.956, 6.766, 6.213], [1.821, 7.047, 11.812], [6.154, 0.969, 8.078], [7.594, 1.298, 5.91], [10.492, 2.656, 8.622], [0.578, 3.699, 7.527], [7.655, 8.814, 10.175], [4.915, 2.645, 11.22], [1.606, 7.273, 10.215], [1.991, 10.055, 10.484], [9.18, 1.547, 6.249], [5.497, 10.007, 10.08], [6.654, 5.392, 6.504], [1.002, 3.822, 11.926], [2.274, 9.901, 12.074], [1.204, 1.643, 9.0], [9.676, 2.464, 16.08], [8.384, 6.603, 13.217], [5.503, 1.76, 12.442], [8.992, 6.782, 10.675], [7.882, 5.614, 7.509], [3.874, 9.891, 6.533], [2.011, 6.292, 8.998], [0.386, 6.695, 12.459], [9.443, 8.889, 12.408], [5.508, 2.968, 6.366], [2.775, 5.779, 12.063], [10.183, 0.298, 5.899], [0.75, 9.684, 6.462], [4.953, 0.424, 5.831], [7.721, 7.267, 9.782], [9.308, 1.839, 7.847], [2.379, 4.405, 11.305], [10.053, 0.26, 10.323], [3.554, 3.388, 11.637], [0.666, 5.363, 5.39], [6.073, 1.426, 6.513], [3.725, 6.947, 6.696], [9.153, 5.271, 6.664], [5.13, 4.514, 8.504], [2.154, 4.808, 9.719], [0.071, 3.202, 13.073], [10.303, 4.247, 6.206], [4.221, 5.457, 6.238], [9.671, 2.884, 10.026], [0.906, 0.106, 9.44], [7.724, 0.961, 10.82], [6.309, 4.755, 9.611], [3.804, 10.355, 8.097], [9.654, 2.01, 12.428], [2.442, 7.147, 5.76], [4.506, 8.368, 6.458], [0.769, 9.697, 8.095], [0.193, 8.203, 5.996], [6.905, 10.04, 10.878], [6.377, 9.798, 12.382], [7.91, 7.113, 8.159], [4.909, 0.551, 9.047], [2.479, 8.344, 12.455], [7.689, 4.542, 8.73], [4.454, 1.84, 9.885], [3.37, 6.848, 8.292], [3.668, 0.122, 12.292], [6.438, 6.3, 10.149], [9.244, 1.545, 10.894], [1.149, 6.899, 22.918], [1.14, 2.896, 21.35], [1.148, 5.422, 21.534], [4.647, 1.645, 22.931], [2.465, 1.481, 19.589], [2.054, 10.505, 18.173], [2.898, 5.748, 23.35], [1.131, 3.03, 19.177], [0.186, 0.304, 15.604], [8.51, 0.62, 18.561], [6.396, 4.308, 21.824], [6.398, 0.496, 23.357], [1.145, 1.642, 22.93], [8.145, 10.675, 21.536], [6.339, 5.156, 17.183], [2.938, 4.003, 19.657], [2.823, 9.165, 19.687], [1.082, 10.443, 13.039], [6.135, 3.26, 16.398], [4.366, 2.171, 19.393], [8.147, 6.898, 22.921], [4.643, 8.145, 21.343], [1.147, 10.677, 21.529], [8.02, 5.334, 18.44], [2.895, 2.938, 23.305], [8.142, 2.898, 21.345], [2.511, 0.913, 16.336], [4.638, 0.641, 16.1], [6.399, 8.188, 23.298], [8.146, 1.646, 22.929], [4.648, 10.673, 21.542], [2.897, 4.306, 21.829], [9.795, 3.827, 19.569], [4.981, 10.241, 14.439], [4.594, 3.36, 17.819], [1.238, 8.796, 17.685], [6.396, 9.56, 21.826], [9.896, 9.562, 21.815], [8.559, 0.519, 16.534], [3.34, 5.211, 17.96], [4.18, 6.008, 16.166], [4.647, 6.892, 22.926], [2.89, 8.191, 23.296], [9.889, 2.942, 23.307], [8.142, 8.148, 21.336], [0.78, 7.671, 19.207], [9.405, 6.894, 18.942], [9.898, 5.753, 23.348], [4.646, 5.422, 21.535], [7.873, 3.311, 17.622], [9.897, 8.193, 23.286], [4.688, 8.683, 19.058], [4.643, 2.894, 21.345], [2.895, 9.559, 21.821], [6.189, 1.593, 19.632], [4.217, 10.717, 18.172], [4.446, 6.713, 18.62], [6.431, 9.331, 19.694], [8.268, 8.807, 18.885], [9.898, 0.498, 23.346], [6.397, 5.746, 23.349], [10.036, 9.307, 19.738], [7.009, 7.166, 18.146], [7.925, 2.345, 19.365], [2.892, 0.496, 23.349], [1.668, 6.011, 18.484], [8.146, 5.425, 21.533], [1.149, 8.147, 21.332], [6.394, 2.939, 23.3], [9.895, 4.31, 21.83], [6.85, 4.37, 19.73], [6.616, 1.209, 16.5], [8.3, 5.395, 14.633], [9.59, 4.305, 13.796], [10.333, 8.245, 14.838], [0.909, 2.116, 16.06], [4.67, 2.422, 15.378], [5.142, 8.624, 16.958], [6.793, 6.795, 15.221], [5.713, 6.884, 16.648], [8.471, 10.415, 14.473], [8.428, 9.148, 16.965], [1.079, 2.676, 14.281], [7.019, 4.17, 14.705], [10.084, 9.726, 14.048], [1.669, 3.506, 17.101], [0.553, 1.433, 17.994], [8.948, 5.581, 16.239]]}, "run_times": ["melt and quench of 2 cells with the learned potential PET-MAD, 64 runs (160 atoms): 2,167 to 4,503 s each on 4 vCPUs (AMD EPYC, Intel Xeon).", "r²SCAN relaxation, 128 runs (160 atoms): 120 to 863 s each on 16 vCPUs (AMD EPYC, Intel Xeon).", "HSE06 single point, 4 runs (160 atoms): 440 to 1,287 s each on 16 vCPUs (AMD EPYC, Intel Xeon)."]}